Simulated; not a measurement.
{"stack_from_the_bottom_up": "N-terminated rock-salt TaN(111) | Rh(111)", "subject": "The electrical resistance and the adhesion of a clean, sharp join of two conductors, as at the floor of a via in a chip's wiring.", "series": ["Sharp joins of Rh and rock-salt TaN (what changes is their faces or their orientation, and with those the strains of the match)", "Sharp joins with N-terminated rock-salt TaN(111) (what changes is the other conductor, and with it the match of the lattices)", "Sharp joins with Rh(111) (what changes is the other conductor, and with it the match of the lattices)"], "method": {"structure": "Plane-wave PAW r²SCAN in our DFT code, at 0 K, with a smooth cutoff centred on 510 eV and no spin–orbit coupling. The slab has 44 atoms and 25 Å², with vacuum beyond it and a dipole correction. Its crystals share one plane lattice, at which each bulk was relaxed along the normal. Each lead's outer planes keep that bulk's spacing, and the upper ones move as one block. The rest was relaxed with 28 k-points in the plane and 0.2 eV of Gaussian smearing, without spin.", "search": "The search had two stages. In the first, the learned potentials PET-MAD-XS and PET-MAD tried 765 relaxations and short anneals. Those varied each crystal's translation and twin, and the number of each lead's atoms at its face (by whole formula units), which come from or go to its bulk. They kept only unmixed forms whose crystals stayed near their sites beneath their outermost atoms, of which r²SCAN relaxed 4. But this face of TaN can rebuild, so in the second stage it relaxed 6 starts that were made by a fixed rule. Under a perfect face of the conductor, one Ta atom of the outer plane, or about a third, two thirds or all of them, were lifted 1.9 Å, through the N plane. In another start that N plane was slipped sideways. One more Ta was lifted in the first stage's lowest form, and in the second's for as long as that gained. A slip that ended low was tried with the first stage's other counts of atoms too. On the relaxations' k-points the second stage's lowest ended 1.07 J/m² (37% of the work that is given) under the first's, and the lowest on finer k-points is given. Each of those starts had one translation and twin, so a lower form may well exist, and no barrier to rebuilding was calculated. The quoted tests of the search, the relaxed depth and the occupations don't cover a rebuilt form such as this one. The faces' cuts, their orientation and the repeat were chosen, and no deeper mixing or reaction was tried.", "resistance": "Landauer transmission at zero bias between two semi-infinite perfect crystals, from plane-wave PAW DFT in our DFT code, in r²SCAN, PBEsol, LAK (the meta-GGA of Lebeda, Aschebrock and Kümmel) and PBEsol+SOC (with spin–orbit coupling), all on one structure. The junction's potential comes from a slab of 91 atoms, with about 15 Å or more of each crystal, k-points that span 38 Å or more, a Gaussian smearing of 0.1 eV and no search for lower electronic states. Each crystal's potential comes from a bulk run of its own. The plane waves fade out smoothly around 510 eV in r²SCAN, 480 eV in PBEsol, 570 eV in LAK and 480 eV in PBEsol+SOC. The conductance per area, G, is averaged over the electrons' energies at 300 K, with the atoms at rest, and is summed over 202 inequivalent k-points in r²SCAN, on a fixed mesh of 20×20. With G₁ and G₂ the perfect crystals' ballistic conductances, the specific resistance is 1/G − (1/G₁ + 1/G₂)/2, a formula that takes the arriving electrons' directions to be randomised. 1 fΩ m² is 10⁻¹⁵ Ω m².", "adhesion": "The work of adhesion parts two materials. A bare lead is left with a perfect, pure face, for which any atoms come from or go to its bulk. The lower TaN was also relaxed bare from its form in the stack, which ended 0.76 J/m² (26.2% of the work) over that face. Each half keeps the stack's plane lattice, and was shaken and relaxed by r²SCAN, with no search for reconstructions. The energies are single points with 66 k-points and 0.15 eV of smearing, extrapolated to none, each with a search for lower electronic states, which tries other magnetic orders in r²SCAN only. PBEsol and RPBE use r²SCAN's structures, scaled evenly to their own mean volume of the two leads."}, "checks_and_errors": {"resistance": "This method missed its lab check. On sharp joins of 27 pairs of elemental metals, the main method differed from the resistances measured in cold, mostly sputtered multilayers by a factor of 1.8 on average, with 16 too high, and several off by over threefold. A magnet counted by a quarter of the sum of its two spins' resistances. Without the 4 pairs that mix most in those samples the mean factor was 1.6. Where two pairs' measurements differ by over 75%, it ordered them rightly 83% of the time. Through a layer of h-BN it was many orders of magnitude under the one measurement, whose transferred sheet may not have been in clean contact. We found no usable measurement for a conducting liner, a residue or a compound's join. As a second code, SIESTA with TBtrans repeated 88 of our smaller junctions in PBEsol, on the same structures and by the same formula. Of those, 53 had a liner or residue, and 81 were drawn at random. It gave no result on 2 more. It hadn't finished 2 more. Our DFT code's whole resistance differed from SIESTA's by a median 1.9%, and by at most 17%.", "adhesion": "Works of adhesion missed our lab check, on 12 similar pairs, nearly all with Cu. Clean cells at 0 K differed from the measurements, most of which were made hot, by 99% of their size on average (10 too high).", "our_tests_of_these_stacks": "In 12 stacks, longer leads with refined k-points moved the resistance by under 4%, but by 9% through graphene. In eight, denser k-points moved the work by under 1%. Relaxing 4 Å more of each lead moved the work by up to 3%, and the resistance by up to 4% in six joins and by 5, 9 and 21% through three crystalline films. In 12 joins drawn at random, a search of twice the effort from another seed found a form over 0.01 J/m² lower once, by 0.02 J/m². Another orientation can change both values far more. ", "limits": "A real join is often rough, mixed or contaminated. A small repeat has no widely spaced misfit dislocations, and fixes the crystals' orientation and strain. Rock-salt TaN is an exception to that test of the relaxed depth. Against most of our conductors the main method rebuilds this face of TaN, which can raise the resistance severalfold or more, while PBEsol often prefers it whole. A real interface needn't reach its lowest form, so the values are only a rough guide to one."}, "layers_in_r²SCAN": {"lower TaN": {"crystal": "rock salt", "surface_cells": 3, "principal_strains_in_the_plane_percent": [-0.1, -0.1], "strain_along_the_normal_percent": 0.1}, "upper Rh": {"crystal": "fcc", "surface_cells": 4, "principal_strains_in_the_plane_percent": [0.1, 0.1], "strain_along_the_normal_percent": 0.0, "least_angle_between_its_closest_rows_of_metal_atoms_and_those_of_the_crystal_below_deg": 30}, "atoms_added_to_the_lower_and_the_upper_lead's_perfect_face": [0, 0]}, "resistance": {"by_method": {"r²SCAN": {"conductance_per_fOhm_m2": 0.08079, "perfect_crystal's_ballistic_conductance_per_fOhm_m2": {"lower TaN": 1.68, "upper Rh": 2.2}, "percent_of_channels_reflected": {"lower TaN": 95.2, "upper Rh": 96.3}, "percent_that_must_reflect_for_want_of_a_channel_at_the_same_wavevector_of_this_cell": {"lower TaN": 1.0, "upper Rh": 24.0}, "change_in_the_resistance_on_every_other_k_point_percent": 1.8}, "PBEsol": {"conductance_per_fOhm_m2": 0.09754, "perfect_crystal's_ballistic_conductance_per_fOhm_m2": {"lower TaN": 1.69, "upper Rh": 2.2}, "percent_of_channels_reflected": {"lower TaN": 94.2, "upper Rh": 95.6}, "percent_that_must_reflect_for_want_of_a_channel_at_the_same_wavevector_of_this_cell": {"lower TaN": 1.0, "upper Rh": 24.0}, "change_in_the_resistance_on_every_other_k_point_percent": 0.3}, "LAK": {"conductance_per_fOhm_m2": 0.06823, "perfect_crystal's_ballistic_conductance_per_fOhm_m2": {"lower TaN": 1.68, "upper Rh": 2.22}, "percent_of_channels_reflected": {"lower TaN": 95.9, "upper Rh": 96.9}, "percent_that_must_reflect_for_want_of_a_channel_at_the_same_wavevector_of_this_cell": {"lower TaN": 1.0, "upper Rh": 25.0}, "change_in_the_resistance_on_every_other_k_point_percent": -0.9}, "PBEsol+SOC": {"conductance_per_fOhm_m2": 0.09979, "perfect_crystal's_ballistic_conductance_per_fOhm_m2": {"lower TaN": 1.58, "upper Rh": 2.15}, "percent_of_channels_reflected": {"lower TaN": 93.7, "upper Rh": 95.4}, "percent_that_must_reflect_for_want_of_a_channel_at_the_same_wavevector_of_this_cell": {"lower TaN": 1.0, "upper Rh": 27.0}, "change_in_the_resistance_on_every_other_k_point_percent": 0.4}}, "range_across_methods_as_percent_of_their_mean": 41.2, "what_it_adds_to_a_via_of_10_by_10_nm_in_r²SCAN_ohm": 119, "specific_resistance_if_the_join_scattered_every_electron_at_random_from_r²SCAN's_leads_fOhm_m2": 0.524, "from_a_separate_search_with_only_the_TaN's_outer_two_planes_free": {"form": "It's that search's lowest form with whole leads, whereas the given form is rebuilt, so the two differ in more than their depth.", "atoms_added_to_the_lower_and_the_upper_lead's_perfect_face": [0, 0]}}, "adhesion": {"lower TaN | upper Rh": {"work_of_adhesion_J_m2": {"r²SCAN": 2.9, "PBEsol": 2.63, "RPBE": 2.36}, "work_functions_of_the_parted_faces_in_r²SCAN_eV": {"lower half": 5.32, "upper half": 5.14}}}, "other_low_forms": [{"r²SCAN_energy_over_the_given_form_J_m2": 1.552, "PBEsol_single_point_energy_over_the_given_form_J_m2": 0.941, "RPBE_single_point_energy_over_the_given_form_J_m2": 1.705, "notes": ["It's the lowest relaxed form whose crystals are whole, and rebuilt ones that aren't listed may lie under it."]}], "with_copper_for_comparison": {"N-terminated rock-salt TaN(111) | Cu(111)": {"work_of_adhesion_J_m2": {"r²SCAN": 1.37, "PBEsol": 1.19, "RPBE": 0.79}, "notes": ["It's that search's lowest form with whole leads, whereas the given form is rebuilt, so the two differ in more than their depth.", "Its TaN's face is rebuilt, and its lowest whole form has 2.51 fΩ m² in r²SCAN.", "In r²SCAN a form that is only 0.008 J/m² higher has 1.32 times this resistance, so the value hangs on which of them forms."]}, "Cu(111) | Rh(111)": {"work_of_adhesion_J_m2": {"r²SCAN": 3.27, "PBEsol": 3.48, "RPBE": 2.46}}}, "bonds_and_charges_in_r²SCAN": {"lower TaN | upper Rh": {"their_ranges_of_heights_A": [0.81, 0.09], "pairs_of_the_two_materials": {"N-Rh": {"shortest_A": 3.19}, "Ta-Rh": {"shortest_A": 2.73, "within_3.44_A": {"per_nm2": 23.9, "mean_A": 2.73}}}, "atoms_at_the_interface": {"lower TaN": {"N": {"atoms": 3, "mean_bader_charge_e": -1.57, "mean_hirshfeld_moment_muB": 0.0}, "Ta": {"atoms": 2, "mean_bader_charge_e": 2.21, "mean_hirshfeld_moment_muB": 0.0}}, "upper Rh": {"Rh": {"atoms": 4, "mean_bader_charge_e": -0.3, "mean_hirshfeld_moment_muB": -0.02}}}}, "the leads' deeper relaxed planes": {"lower TaN": {"Ta": {"atoms": 4, "mean_bader_charge_e": 2.23, "mean_hirshfeld_moment_muB": 0.0}, "N": {"atoms": 6, "mean_bader_charge_e": -1.77, "mean_hirshfeld_moment_muB": 0.0}}, "upper Rh": {"Rh": {"atoms": 8, "mean_bader_charge_e": 0.01, "mean_hirshfeld_moment_muB": -0.06}}}, "net_bader_charge_e_per_nm2": {"lower TaN": 4.6, "upper Rh": -4.6}}, "notes": ["At the TaN's face with the upper Rh, 2 of the outer plane's 3 Ta atoms in a repeat lie 1.9 Å out from their sites, beyond the outer N plane's mean height. So that face is N-terminated only as it was cut. Beneath that N plane, one level of the TaN is crossed by only 3 Ta–N bonds under 2.6 Å, for the crystal's 9.", "Its work is counted to the lower of two forms of the bare TaN, rebuilt or as cut, and so needn't be that of a quick cleavage. No cut within the TaN was tried, though one through its thinned Ta plane may well be weaker.", "The TaN's first layer, whose spacing and charges are given, takes in any Ta that lies as far out as some of its N.", "r²SCAN found moments of up to 0.4 μB in the stack and 0.4 μB in the upper half, counting the slab's far faces. The other methods' single points lost them, so those moments may be an artefact of r²SCAN."], "structure": {"about": "The relaxed slab. Its first 9 atoms and its next 8 are perfect crystal, which the lower and the upper lead continue.", "cell_A": [[5.3799, 0.0, 0.0], [-2.69, 4.6592, 0.0], [0.0, 0.0, 33.0]], "atoms_A": [["Ta", 0.0, 0.0, 9.042], ["Ta", 0.0, 3.106, 9.042], ["Ta", 2.69, 1.553, 9.042], ["N", 0.897, 1.553, 7.771], ["N", 3.587, 0.0, 7.771], ["N", -1.793, 3.106, 7.771], ["Ta", -0.897, 1.553, 6.5], ["Ta", 1.793, 0.0, 6.5], ["Ta", 1.793, 3.106, 6.5], ["Rh", 1.795, 3.106, 24.841], ["Rh", -0.895, 3.106, 24.841], ["Rh", 0.45, 0.777, 24.841], ["Rh", 3.14, 0.777, 24.841], ["Rh", 0.45, 2.33, 27.034], ["Rh", 3.14, 2.33, 27.034], ["Rh", 4.485, 0.001, 27.034], ["Rh", 1.795, 0.001, 27.034], ["N", 0.918, 1.585, 15.188], ["N", 0.915, 4.627, 15.189], ["N", 3.552, 3.109, 15.189], ["Ta", -0.895, 1.554, 15.976], ["Ta", 1.794, 0.001, 15.993], ["Ta", 1.794, 3.107, 14.045], ["N", 0.12, 3.107, 12.742], ["N", 2.634, 1.657, 12.741], ["N", 2.633, 4.56, 12.74], ["Ta", -1.564, 3.111, 11.679], ["Ta", 0.79, 1.36, 11.665], ["Ta", 3.477, 0.197, 11.672], ["N", -0.892, 4.654, 10.258], ["N", 1.791, 3.104, 10.272], ["N", -0.901, 1.559, 10.26], ["Rh", 3.143, 0.787, 18.233], ["Rh", 0.439, 0.767, 18.23], ["Rh", -0.882, 3.097, 18.231], ["Rh", 1.796, 3.103, 18.322], ["Rh", 1.792, -0.004, 20.492], ["Rh", 1.794, 4.65, 20.475], ["Rh", 3.131, 2.328, 20.472], ["Rh", 0.455, 2.332, 20.473], ["Rh", -2.241, 3.881, 22.677], ["Rh", 0.45, 3.883, 22.677], ["Rh", 1.792, 1.553, 22.676], ["Rh", -0.896, 1.553, 22.653]]}, "run_times": ["r²SCAN relaxation of a bulk crystal, in our DFT code, 2 runs (1 to 2 atoms): 6 s each on 8 vCPUs (AMD EPYC).", "r²SCAN relaxation of the bulk crystals on their common plane lattice, in our DFT code (2 atoms): 24 s on 16 vCPUs (Intel Xeon 6975P-C).", "search for the stack's forms with the learned potentials PET-MAD-XS and PET-MAD, 6 runs (44 atoms): 185 to 350 s each on 16 vCPUs (AMD EPYC, Intel Xeon).", "r²SCAN relaxation of the stack, in our DFT code, 10 runs (43 to 44 atoms): 88 to 854 s each on 16 vCPUs (AMD EPYC, AMD EPYC 9755, Intel Xeon, Intel Xeon 6975P-C).", "r²SCAN relaxation of the stack, in our DFT code, 4 runs (44 atoms): 19 to 32 s each on one H100.", "r²SCAN single point, in our DFT code, 5 runs (20 to 44 atoms): 300 to 3,231 s each on 16 vCPUs (AMD EPYC, Intel Xeon, Intel Xeon 6975P-C).", "r²SCAN relaxation of one of the parted halves, in our DFT code, 3 runs (20 to 24 atoms): 82 to 323 s each on 16 vCPUs (AMD EPYC, Intel Xeon).", "PBEsol relaxation of a bulk crystal, in our DFT code (2 atoms): 8 s on 16 vCPUs (Intel Xeon 6975P-C).", "PBEsol relaxation of a bulk crystal, in our DFT code (1 atoms): 5 s on 8 vCPUs (AMD EPYC).", "PBEsol single point, in our DFT code, 4 runs (20 to 44 atoms): 96 to 220 s each on 16 vCPUs (AMD EPYC, Intel Xeon 6975P-C).", "RPBE relaxation of a bulk crystal, in our DFT code (2 atoms): 8 s on 16 vCPUs (Intel Xeon 6975P-C).", "RPBE relaxation of a bulk crystal, in our DFT code (1 atoms): 5 s on 8 vCPUs (AMD EPYC).", "RPBE single point, in our DFT code, 4 runs (20 to 44 atoms): 158 to 450 s each on 16 vCPUs (AMD EPYC, Intel Xeon).", "r²SCAN transmission in our DFT code, 2 runs (82 to 91 atoms): 42 to 46 s each on one H100.", "PBEsol transmission in our DFT code, 2 runs (82 to 91 atoms): 38 to 54 s each on one H100.", "LAK transmission in our DFT code, 2 runs (82 to 91 atoms): 47 to 63 s each on one H100.", "PBEsol+SOC transmission in our DFT code, 2 runs (82 to 91 atoms): 152 to 174 s each on one H100.", "r²SCAN transmission in our DFT code (91 atoms): 709 s on 32 vCPUs (AMD EPYC 9755).", "r²SCAN single point of a strained bulk crystal, in our DFT code (1 atoms): 16 s on 16 vCPUs (AMD EPYC)."]}